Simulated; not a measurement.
{"formula": "Ag2NiPdF6", "space_group": "P-1", "property": "effective masses", "method": {"name": "r²SCAN+U without spin–orbit coupling or phonons, as the bare bands' conductivity masses, averaged over each edge's carriers at 300 K", "program": "The DFT code and BoltzTraP2 26.3.1"}, "notes": ["A carrier's mass is the harmonic mean over directions.", "The distance to the next band is the least at one k-point, among the states within 0.1 eV of the edge.", "A density-of-states mass is that of one band with both spins which would hold as many carriers.", "The moments are held in their order, which a real crystal may have lost at 300 K. Another order, even of nearly the same energy, can halve or double a heavy mass.", "These masses can depend strongly on the U, and with the same U two codes differed by a quarter in one of our tests. Real carriers in such a crystal may hop as small polarons, which are left out.", "The remaining notes are on the crystal's structure and ground state.", "In our tests on five chlorides and bromides, the gap in r²SCAN with a U was up to 1.5 eV too narrow. We have tested no fluoride, whose gap may be several eV too narrow.", "r²SCAN+U can choose the wrong magnetic order, or give one to a crystal that really has none."], "caution": "Some of these results are doubtful; see the notes after them.", "values": {"electron_mass_mₑ": 10, "electron_masses_by_direction_mₑ": {"at 11° from [1−10]": 5.4, "at 8° from [111]": 15, "at 11° from [10−1]": 26}, "electron_density_of_states_mass_mₑ": 6.1, "effective_density_of_conduction_states_at_300_K_per_cm3": 3.8e+20, "conduction_bottom_at": "Γ", "distance_to_the_next_conduction_band_of_its_spin_eV": 0.05, "distance_to_the_conduction_bottom_of_the_other_spin_eV": 0.07, "hole_mass_mₑ": 5.5, "hole_masses_by_direction_mₑ": {"at 14° from [10−1]": 2.3, "at 26° from the normal to the bc plane": 13, "at 9° from b": 28}, "hole_density_of_states_mass_mₑ": 7.4, "effective_density_of_valence_states_at_300_K_per_cm3": 5e+20, "valence_top_at": "Γ", "distance_to_the_next_valence_band_of_its_spin_eV": 0.1, "distance_to_the_valence_top_of_the_other_spin_eV": 0.0}, "structure": {"cell": {"a": 5.947, "b": 6.511, "c": 7.319, "alpha": 85.77, "beta": 83.37, "gamma": 72.38}, "sites": [["Ag", "2i", 0.0125, 0.5504, 0.2374], ["Ag", "2i", 0.4332, 0.0872, 0.246], ["Ni", "1a", 0, 0, 0], ["Ni", "1h", 0.5, 0.5, 0.5], ["Pd", "1b", 0, 0, 0.5], ["Pd", "1e", 0.5, 0.5, 0], ["F", "2i", 0.1166, 0.2407, 0.0397], ["F", "2i", 0.1255, 0.0335, 0.7324], ["F", "2i", 0.2542, 0.3677, 0.4625], ["F", "2i", 0.309, 0.7963, 0.4224], ["F", "2i", 0.3364, 0.8114, 0.042], ["F", "2i", 0.3613, 0.5436, 0.7631]], "relaxed_in": "r²SCAN+U (U = 2.4 eV on Ni)", "starting_structure": "a calculated one from the Alexandria database"}, "ground_state": {"method": "r²SCAN+U", "program": "dft", "energy_above_hull_meV_per_atom": 30, "magnetic_order": "ferromagnetic", "kind_of_order_is_decided_in_this_method": false}, "notes_on_the_results": {"notes": ["The gap of these bands, 1.30 eV, is well under HSE06's, 2.99, but HSE06 can overstate the gaps of such compounds, so either may be the nearer.", "The remaining notes are on the crystal's structure and ground state.", "The magnetic order is undecided, since the lowest states are too close to rank with confidence."], "on_the_method": {"known_error": "We have no test on magnets or on bands as narrow as its electrons' and holes', whose masses depend strongly on the functional and the U, and whose real carriers often hop as small polarons."}}, "run_times": {"this_property": ["r²SCAN+U single point with band energies, 4 runs (20 atoms, 160 k-points, spin-polarised): from 46 s (bands at 106 k-points) to 1.8 min (bands at 320 k-points) on 16 vCPUs, summing to 5.3 min.", "BoltzTraP2, band interpolation and Boltzmann transport (20 atoms, 13 bands, 368 irreducible k-points): 8 s on 4 vCPUs (AMD EPYC).", "Together these used 86 vCPU-minutes."]}}